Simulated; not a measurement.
{"formula": "Na4Pd3RhO8", "space_group": "C2/m", "property": "Bader charges", "method": {"name": "r²SCAN, with Bader's analysis of the density", "program": "our DFT code", "known_error": "In our tests on over 100 crystals, our DFT code's and VASP's mean charges of an element differed by 0.01 e in the median, and by about 0.3 e at most, in perchlorates, where our DFT code's match a calculation with all the electrons."}, "notes": ["Sites are numbered by element in the order of the structure's list, and are given only where an element's atoms differ by 0.05 e or more.", "A Bader charge is not an oxidation state: in a salt it's usually smaller, and in an alloy it also counts how the atoms share the space.", "Our own script averages the atoms' charges, and gives any maximum of the density on a bond between two like atoms of a non-metal or metalloid to those atoms.", "Electrons between the atoms, as in an electride, count as an atom's unless the density has a maximum there.", "The remaining notes are on the crystal's structure and ground state.", "Without a U, r²SCAN can turn an insulating oxide or halide with moments into a metal.", "r²SCAN can give a metal moments that are too large, or that the real one lacks, and can choose the wrong order."], "caution": "The crystal's structure or ground state is in some doubt; see the notes after the results.", "structure": {"cell": {"a": 11.671, "b": 6.009, "c": 5.988, "beta": 115.79}, "sites": [["Na", "2a", 0, 0, 0], ["Na", "2b", 0, 0.5, 0], ["Na", "4f", 0.25, 0.25, 0.5], ["Pd", "2c", 0, 0, 0.5], ["Pd", "4e", 0.25, 0.25, 0], ["Rh", "2d", 0, 0.5, 0.5], ["O", "4i", 0.1899, 0, 0.7473], ["O", "4i", 0.3163, 0, 0.2524], ["O", "8j", 0.0351, 0.2504, 0.315]], "relaxed_in": "r²SCAN", "starting_structure": "a calculated one from the Alexandria database"}, "values": {"mean_charges_e": {"Na": 0.87, "Pd": 1.04, "Rh": 1.59, "O": -1.02}, "charges_of_unlike_sites_e": {"Pd1": 1.44, "Pd2": 0.84, "O1": -0.98, "O2": -0.99, "O3": -1.06}, "mean_basin_volumes_Å3": {"Na": 8.0, "Pd": 15.3, "Rh": 11.0, "O": 12.5}}, "ground_state": {"method": "r²SCAN", "program": "our DFT code", "energy_above_hull_meV_per_atom": 42, "magnetic_order": "ferromagnetic", "kind_of_order_is_decided_in_this_method": false}, "notes_on_the_results": {"notes": ["The remaining notes are on the crystal's structure and ground state.", "The magnetic order is undecided, since the lowest states are too close to rank with confidence.", "The ground state's Fermi level lies about 0.3 eV below a gap of about 0.7 eV, with 1 hole between them for every 16 atoms.", "The ground state leaves out spin–orbit coupling, which is strong on Rh, and can change or remove the moments, and with them the order and any gap."]}, "run_times": {"this_property": ["Our DFT code, r²SCAN single point with Bader charges (16 atoms, 512 k-points, spin-polarised): 94 s on 16 vCPUs (Intel Xeon)."]}}